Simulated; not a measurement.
{"formula": "Sr2PtSn", "space_group": "P2_1/m", "property": "relaxed structure and formation energy", "method": {"name": "r²SCAN", "program": "our DFT code", "known_error": "On alloys and other crystals with few anions or none in our tests, it missed measured formation enthalpies by 0.05 eV per atom and volumes by 1.5% on average. Its competing phases and elements may have used any of our builds. Put on one zero, their energies agreed within 0.13 meV per atom in nine of ten, but about one magnetic run in fifty ended in another state."}, "notes": ["A learned potential took the relaxation's first steps, and DFT finished it. No distortion of lower symmetry was looked for, except any that an order of spins or orbitals brings, so the crystal may be unstable against one.", "The values with spin–orbit coupling rest on a further run, with no atom moved. All the others leave it out. In our tests on six compounds, our DFT code and VASP differed by 0.01 eV per atom on average in the coupling's effect on the formation energy.", "The hull is built from a list of measured and predicted phases of these elements, in the same method. Most of those were relaxed by a learned potential and then loosely by DFT, which in a few left the potential's cell as it was.", "In our tests the cohesive energies of 22 transition metals missed by 0.4 eV per atom on average, and a compound carries its elements' errors in proportion.", "The states at the Fermi level are averaged over about 0.1 eV.", "A label such as Sr1 counts that element's sites, in the structure's order.", "The formation energy is relative to fcc Sr (ferromagnetic in r²SCAN, unlike the real metal; the moments lower that metal by about 8 meV per Sr atom), fcc Pt and grey Sn.", "Our list of phases has no other structure of this formula, so none was compared.", "r²SCAN puts grey tin, the reference for Sn, about 0.1 eV per atom too far below white tin, the metal (against the real difference in Mehl et al., arXiv:2010.07168). So a metal's formation energy can be about 0.1 eV too high for each Sn atom, as our fit to measured intermetallics also finds, with a wide scatter. That changes its energy above the hull only where elemental Sn is a competing phase."], "structure": {"cell": {"a": 5.884, "b": 4.883, "c": 8.98, "beta": 101.73}, "sites": [["Sr", "2e", 0.2093, 0.25, 0.4412], ["Sr", "2e", 0.7262, 0.25, 0.9149], ["Pt", "2e", 0.1725, 0.25, 0.7764], ["Sn", "2e", 0.6673, 0.25, 0.2692]], "relaxed_in": "r²SCAN", "before_relaxation": {"source": "a calculated one from the Alexandria database", "space_group": "P2_1/m", "cell": {"a": 6.038, "b": 4.776, "c": 9.04, "beta": 103.58}, "sites": [["Sr", "2e", 0.2028, 0.25, 0.4328], ["Sr", "2e", 0.7276, 0.25, 0.924], ["Pt", "2e", 0.1677, 0.25, 0.7788], ["Sn", "2e", 0.6554, 0.25, 0.2749]]}}, "values": {"formation_energy_eV_per_atom": -0.807, "energy_above_hull_meV_per_atom": 72, "cohesive_energy_eV_per_atom": 3.94, "band_gap_eV": 0.0, "states_at_fermi_level_per_eV_per_atom": 0.23, "unenhanced_sommerfeld_coefficient_mJ_per_K2_per_mol_of_atoms": 0.55, "density_g_per_cm3": 6.43, "volume_Å3_per_atom": 31.58, "magnetic_order": "none", "formation_energy_with_spin_orbit_eV_per_atom": -0.781, "band_gap_with_spin_orbit_eV": 0.0, "states_at_fermi_level_with_spin_orbit_per_eV_per_atom": 0.24, "dimensions_of_bonding": 3, "is_polar": false, "nearest_neighbours_Å": {"Pt–Sn": 2.68, "Sr–Pt": 3.06}, "neighbours": {"Sr1": "3 Pt (1 at 3.06 and 2 at 3.61 Å), 4 Sn (1 at 3.25, 1 at 3.37 and 2 at 3.53 Å) and 2 Sr at 3.77 Å", "Sr2": "4 Pt (1 at 3.13, 1 at 3.24 and 2 at 3.65 Å) and 3 Sn (1 at 3.27 and 2 at 3.54 Å)", "Pt": "2 Sn at 2.68 Å (131° apart) and 7 Sr at 3.06 to 3.65 Å", "Sn": "2 Pt at 2.68 Å (131° apart) and 7 Sr at 3.25 to 3.54 Å"}, "lowest_mixture_of_other_formulas": [{"formula": "Sr2Pt2Sn", "space_group": "C2/c", "share_of_atoms": 0.625, "formation_energy_eV_per_atom": -0.956, "structure_is_from": "OQMD"}, {"formula": "Sr2Sn", "space_group": "Pnma", "share_of_atoms": 0.375, "formation_energy_eV_per_atom": -0.753, "structure_is_from": "the Materials Project"}], "energy_above_that_mixture_meV_per_atom": 72}, "notes_on_the_results": {"notes": ["No moments survive from a start with parallel spins.", "It has no gap, as the valence and conduction bands overlap, by at least 0.47 eV.", "With spin–orbit coupling it has no gap, as the valence and conduction bands overlap by at least 0.39 eV. Without it there is none, as they overlap by at least 0.47 eV. The two overlaps come from different k-points, so a change in them needn't all be the coupling's."]}, "run_times": {"relaxation_and_ground_state": ["The learned potential PET-MAD, first guess at the structure, which DFT may not use (8 atoms): 8 s on 4 vCPUs (AMD EPYC).", "Our DFT code, r²SCAN single point, 2 runs (8 atoms): 12 s (147 k-points, light settings) and 20 s (36 k-points, spin-polarised) on 4 vCPUs (AMD EPYC).", "Our DFT code, r²SCAN single point, 2 runs (8 atoms): 10 s (350 k-points) and 10 s (147 k-points, spin-polarised, light settings) on 16 vCPUs (AMD EPYC).", "Our DFT code, r²SCAN relaxation, 2 runs (8 atoms, 168 k-points): 11 s (4 steps) and 18 s (8 steps) on 16 vCPUs (AMD EPYC).", "Our DFT code, r²SCAN single point with band energies (8 atoms, 196 k-points, bands at 261 k-points): 7 s on 16 vCPUs (AMD EPYC).", "Our DFT code, r²SCAN single point with band energies, 2 runs (8 atoms, 196 k-points): 23 s (bands at 25 k-points) and 28 s (bands at 20 k-points) on 4 vCPUs (AMD EPYC).", "Our DFT code, r²SCAN single point with density of states (8 atoms, 80 k-points, 640-point k-mesh for the density of states): 10 s on 16 vCPUs (AMD EPYC).", "Our DFT code, r²SCAN+SOC single point with density of states (8 atoms, 80 k-points, 640-point k-mesh for the density of states): 34 s on 16 vCPUs (AMD EPYC).", "Our DFT code, r²SCAN+SOC single point with band energies (8 atoms, 80 k-points, bands at 16 k-points): 18 s on 16 vCPUs (AMD EPYC).", "Together these used 38 vCPU-minutes."]}}